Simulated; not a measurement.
{"formula": "FePS3", "space_group": "P-1", "property": "the electronic and static permittivities, Born charges and optical vibrations at Γ", "method": {"name": "the dielectric response, starting from the crystal as relaxed in revPBE", "program": "our DFT code", "run_in": "revPBE", "as_run": ["Our DFT code calculated the response to a field and the vibrations at Γ by perturbation theory in revPBE, for the relaxed crystal, in its magnetic order."], "by_quantity": ["birefringence: revPBE, of the electrons alone, at long wavelengths; in size", "refractive index: revPBE, of the electrons alone, at long wavelengths"], "in_general": "Perturbation theory gives the electronic permittivity and, except in most magnets, the Born charges. Where it can't take the ground state's functional, another stands in. Harmonic vibrations give the ions' part. Against measurements, r²SCAN's electronic permittivity was typically 5% off (HSE06's 2%), at worst 31% high or 66% low, and the top frequency 3%. Across 120 crystals, r²SCAN's static permittivity was typically 4% off below 20, and 21% above. Our DFT code gives the electrons' response and force constants. A repeat uses VASP. Our own scripts take slopes where runs give only forces or Berry phases, impose symmetry and sum rules, find the modes, and apply Gonze and Lee's formulas.", "caveats": ["In our tests r²SCAN's ε∞ was 7% above measurement in GaAs, but 29% in Cu₂O, whose band edge has d states."]}, "notes": ["Our DFT code calculated the response to a field and the vibrations at Γ by perturbation theory in revPBE, for the relaxed crystal, in its magnetic order."], "caution": "Some of these results are doubtful; see the notes after them.", "values": {"electronic_permittivity": 6.58, "static_permittivity": 9.1, "refractive_index": 2.566, "birefringence": 1.49, "lowest_optical_vibration_at_Γ_in_cm⁻¹": 65, "highest_vibration_at_Γ_without_the_longitudinal_shift_in_cm⁻¹": 547, "highest_vibration_at_Γ_with_the_longitudinal_shift_in_cm⁻¹": 561}, "structure": {"cell": {"a": 5.966, "b": 5.986, "c": 9.456, "alpha": 71.97, "beta": 79.94, "gamma": 60.8}, "sites": [["Fe", "2i", 0.1338, 0.1299, 0.0004], ["P", "2i", 0.4895, 0.5729, 0.8774], ["S", "2i", 0.1557, 0.5958, 0.8304], ["S", "2i", 0.178, 0.7244, 0.1889], ["S", "2i", 0.4907, 0.9302, 0.8283]], "relaxed_in": "revPBE", "starting_structure": "a measured one from the Crystallography Open Database"}, "notes_on_the_results": {"notes": ["Electronic permittivity ε∞, with the ions held: principal values of 2.29, 8.45 and 9.02, with a mean of 6.58. Well below the gap and above the vibrations, the mean gives a refractive index of 2.566, and the birefringence is 1.490. Light that passes straight through the layers has indices of 2.907 and 3.003, which differ by 0.096. In revPBE, whose gaps are usually too narrow, the least direct gap is only 0.72 eV, so the index and the figures that follow from it may be too large. In our tests r²SCAN's ε∞ was 7% above measurement in GaAs, but 29% in Cu₂O, whose band edge has d states.", "Born charges in e, as means over directions: Fe +1.48 (principal values +0.43, +1.80 and +2.20), P +2.19 (principal values +0.23, +2.67 and +3.67), S1 −1.31 (principal values −2.18, −1.54 and −0.22), S2 −1.05 (principal values −2.23, −0.74 and −0.19), S3 −1.30 (principal values −2.05, −1.63 and −0.22).", "Static permittivity, with the ions free and the cell held: principal values of 2.34, 11.5 and 13.6, with a mean of 9.14. For a field straight across the layers it is 2.34. Of the 2.56 that the ions add to the mean, 1.27 comes from the vibration at 102 cm⁻¹ (kinetic energy 67% S and 32% Fe), 0.35 from that at 232 cm⁻¹ (79% S and 18% P) and 0.30 from that at 205 cm⁻¹ (69% S and 23% Fe). The polar vibrations' mean frequency, weighted by what each adds and taken over inverse squares, is 133 cm⁻¹.", "Optical vibrations at Γ, without the longitudinal shift, run from 65 to 547 cm⁻¹, and number 27. The lowest one's kinetic energy is 67% S and 26% Fe, and the highest one's 60% P and 40% S. With the field that a long polar wave brings, the highest frequency in any direction is 561 cm⁻¹."], "on_the_method": {"caveats": ["In revPBE, whose gaps are usually too narrow, the least direct gap is only 0.72 eV, so the index and the figures that follow from it may be too large.", "Its layers, chains or molecules are all but unbound in this functional, so its volume probably depends on where the relaxation stopped."]}}, "run_times": {"this_calculation": ["Our DFT code, revPBE DFPT Γ-point phonons, permittivity and Born charges with their ground state (20 atoms, 80 k-points, 360-point k-mesh for the field's response in a reduced basis, spin-polarised): 22 min on 32 vCPUs (AMD EPYC)."]}}